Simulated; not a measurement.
{"material": "amorphous In₅₃Zn₄₇ oxide", "family": "amorphous oxide semiconductors", "design": {"base": "Zn", "second": "In", "second_percent": 53, "third": null, "third_percent": 0, "fourth": null, "fourth_percent": 0}, "nominal_atomic_percent": {"In": 23.4, "O": 55.85, "Zn": 20.75}, "method": "One cell of this glass, which learned potentials quenched from the melt and DFT then relaxed. One cell's values scatter about the glass's. Springs kept the hot anions from pairing. So fast a quench leaves more disorder than a real glass has, and the composition may really crystallise or unmix. VASP then calculated the cells in r²SCAN+rVV10 at one k-point, without spin. A cell counts as relaxed if no force is over 0.15 eV/Å. A learned potential proposes how the ions follow a strain or a field, and directions in which it slides are pinned. That can leave one cell's modulus a fifth too high. The moduli are Voigt's averages, an upper bound. Neighbours are counted within 1.32 times the cation's usual distance to its three nearest anions, and their means are over the cations. The mean bond length averages each kind of bond's median. The formation energy is from the elements' crystals and molecules, whose runs had their own cutoff and k-meshes, with no correction. The electrons' responses are plain r²SCAN's. ε∞ is from our DFT code, by perturbation theory on a 3×3×3 mesh, with the cells as VASP had relaxed them. The ions' part of κ is VASP's, with Born charges from a finite field at one k-point. The spectrum is VASP's, of independent electrons on a 3×3×3 mesh, with the empty bands raised by HSE06's shift. Tauc's line is fitted where α is 30,000 to 200,000 per cm, and no gap is given where it ends well below the cells' lowest transitions. The index is at 633 nm, from our DFT code's ε∞, with that spectrum's dispersion.", "check_against_measurements": {"summary": "Against measurements on dense films and bulk glasses of oxides and oxynitrides, this method's mean error, and its root-mean-square error in a change, were: density 1% low and 5% (45 cases); Young's modulus 18% low and 21% (29 cases); index 1% high and 3% (34 cases); dielectric constant κ 3% low and 37% (76 cases); Tauc gap 13% low and 23% (31 cases, and 1 with no value). Over amorphous materials of all sorts, they were 1% high and 2% for 50 bond lengths, and 1% high and 13% for 53 coordination numbers. No formation energy or thermal conductivity was compared. Those cases had ε∞ from VASP's finite field at one k-point, so the index and κ with our DFT code's ε∞ haven't been compared with measurements.", "properties": {"density": {"bar": "met", "least_change_taken_as_resolved": "12%"}, "Young's modulus": {"bar": "missed, with an error in a change of 21% (23% among films), against a bar of 11% and 64% for predicting no change", "least_change_taken_as_resolved": "26%"}, "refractive index": {"bar": "missed, with an error in a change of 4.1% among films, against a bar of 3.5% and 19% for predicting no change", "least_change_taken_as_resolved": "7%"}, "dielectric constant κ": {"bar": "missed, with an error in a change of 37% (45% among films), against a bar of 15% and 90% for predicting no change", "least_change_taken_as_resolved": "57%"}, "mean bond length": {"bar": "missed, with an error in a change of 2.7% among films, against a bar of 2% and 22% for predicting no change", "least_change_taken_as_resolved": "4%"}, "mean coordination number": {"bar": "missed, with an error in a change of 13% (15% among films), against a bar of 10% and 69% for predicting no change", "least_change_taken_as_resolved": "17%"}}}, "atoms_in_the_cell": {"In": 24, "O": 57, "Zn": 21}, "density_g_per_cm3": 6.354, "youngs_modulus_gpa": 99.98, "mean_coordination": 4.844, "mean_bond_length_angstrom": 2.084, "formation_energy_ev_per_atom": -1.653, "static_dielectric_constant": 14.277, "refractive_index": 2.238, "bulk_modulus_gpa": 109.54, "shear_modulus_gpa": 37.088, "electronic_dielectric_constant": 4.577, "hse06_gap_between_levels_at_gamma_ev": 2.032, "failures": [], "structure_from_the_learned_potential": {"cubic_cell_side_angstrom": 10.998, "positions_angstrom": {"In": [[1.268, 3.048, 3.251], [1.839, 10.108, 7.277], [10.797, 5.163, 8.638], [4.058, 7.656, 7.478], [5.988, 5.342, 4.819], [7.402, 2.236, 5.328], [1.52, 0.986, 10.265], [6.833, 1.595, 1.801], [7.905, 9.956, 10.429], [2.792, 9.058, 1.401], [6.718, 1.752, 9.292], [9.126, 6.633, 0.498], [3.708, 0.392, 4.034], [0.536, 6.346, 2.71], [6.056, 4.63, 0.724], [3.667, 4.186, 9.372], [0.221, 8.771, 10.363], [9.974, 1.732, 8.333], [8.806, 3.763, 3.017], [2.476, 5.313, 5.794], [10.863, 7.985, 6.425], [8.343, 10.238, 2.843], [3.575, 5.672, 2.384], [6.967, 8.294, 5.693]], "O": [[6.524, 10.256, 6.17], [3.928, 4.705, 4.352], [4.037, 5.336, 0.369], [9.077, 1.12, 6.35], [6.396, 3.856, 6.594], [0.817, 2.063, 5.13], [10.8, 7.661, 1.186], [10.845, 2.334, 10.355], [10.471, 2.638, 2.3], [7.06, 6.4, 0.261], [0.968, 4.808, 4.457], [7.573, 8.523, 3.708], [2.408, 7.318, 2.649], [1.102, 0.86, 8.203], [3.056, 2.086, 2.929], [7.335, 9.129, 1.277], [2.678, 2.725, 10.606], [10.181, 5.033, 10.616], [5.747, 3.751, 9.658], [1.621, 4.662, 1.839], [5.259, 0.252, 2.561], [7.923, 1.197, 3.567], [8.774, 8.593, 6.84], [8.342, 3.005, 9.021], [8.487, 0.482, 0.963], [3.07, 0.404, 6.059], [5.197, 2.89, 1.544], [5.314, 7.075, 5.963], [10.722, 5.936, 6.734], [3.813, 9.646, 8.041], [2.297, 7.201, 6.494], [8.432, 5.781, 8.219], [2.233, 8.347, 10.575], [10.332, 10.709, 3.255], [9.206, 8.261, 10.037], [6.748, 3.649, 3.759], [9.385, 5.727, 2.513], [2.374, 10.095, 3.113], [9.033, 3.751, 5.14], [7.839, 3.43, 1.105], [5.193, 1.77, 5.093], [7.798, 6.355, 5.148], [1.751, 5.199, 9.552], [6.586, 8.701, 9.144], [3.298, 0.032, 0.113], [4.755, 8.298, 0.9], [0.46, 9.928, 5.716], [0.095, 3.352, 7.593], [3.108, 3.712, 7.194], [10.766, 7.697, 4.231], [5.671, 5.979, 2.7], [5.026, 1.311, 8.171], [4.412, 6.402, 9.044], [0.361, 10.638, 0.316], [8.412, 0.282, 8.872], [0.583, 8.763, 8.276], [6.064, 0.302, 10.662]], "Zn": [[9.234, 3.295, 10.816], [2.847, 6.625, 10.362], [8.952, 7.139, 3.796], [6.415, 7.59, 2.03], [10.359, 0.841, 1.51], [1.068, 3.995, 0.073], [10.84, 3.732, 5.717], [4.878, 10.945, 6.739], [0.722, 9.39, 3.791], [5.633, 7.454, 10.263], [4.806, 3.017, 3.549], [10.488, 0.605, 5.033], [8.839, 5.348, 6.347], [8.239, 10.485, 7.091], [4.465, 10.729, 9.548], [8.114, 7.662, 8.49], [7.059, 4.485, 8.373], [3.711, 1.753, 1.045], [5.496, 10.035, 1.162], [1.847, 2.14, 6.839], [4.757, 2.756, 6.741]]}}, "structure_relaxed_by_dft": {"cubic_cell_side_angstrom": 10.962, "positions_angstrom": {"In": [[1.275, 3.046, 3.24], [1.832, 10.065, 7.239], [10.76, 5.152, 8.614], [4.031, 7.635, 7.459], [5.954, 5.323, 4.813], [7.373, 2.22, 5.319], [1.523, 0.978, 10.224], [6.811, 1.577, 1.773], [7.883, 9.926, 10.392], [2.769, 9.04, 1.391], [6.702, 1.754, 9.253], [9.084, 6.618, 0.497], [3.714, 0.384, 4.023], [0.528, 6.323, 2.702], [6.036, 4.611, 0.735], [3.66, 4.178, 9.33], [0.222, 8.735, 10.32], [9.946, 1.723, 8.307], [8.773, 3.736, 3.014], [2.442, 5.321, 5.78], [10.829, 7.95, 6.389], [8.302, 10.204, 2.845], [3.563, 5.658, 2.38], [6.919, 8.269, 5.675]], "O": [[6.512, 10.235, 6.138], [3.894, 4.684, 4.345], [4.019, 5.31, 0.368], [9.048, 1.13, 6.326], [6.378, 3.854, 6.588], [0.833, 2.058, 5.104], [10.778, 7.629, 1.169], [10.814, 2.315, 10.327], [10.445, 2.637, 2.286], [7.031, 6.366, 0.235], [0.954, 4.806, 4.429], [7.515, 8.491, 3.693], [2.399, 7.304, 2.653], [1.095, 0.845, 8.173], [3.045, 2.063, 2.912], [7.34, 9.074, 1.26], [2.675, 2.714, 10.549], [10.148, 5.019, 10.589], [5.731, 3.73, 9.642], [1.623, 4.65, 1.828], [5.304, 0.201, 2.607], [7.921, 1.218, 3.546], [8.744, 8.56, 6.796], [8.325, 3.003, 8.985], [8.471, 0.475, 0.95], [3.059, 0.393, 6.034], [5.178, 2.871, 1.544], [5.243, 7.067, 5.902], [10.7, 5.9, 6.702], [3.798, 9.618, 8.027], [2.266, 7.228, 6.452], [8.42, 5.768, 8.207], [2.238, 8.331, 10.519], [10.292, 10.66, 3.238], [9.169, 8.236, 9.998], [6.72, 3.64, 3.758], [9.339, 5.703, 2.498], [2.377, 10.066, 3.107], [8.999, 3.735, 5.131], [7.809, 3.41, 1.105], [5.184, 1.757, 5.091], [7.754, 6.337, 5.153], [1.747, 5.19, 9.511], [6.546, 8.69, 9.098], [3.297, 0.027, 0.132], [4.735, 8.257, 0.903], [0.442, 9.902, 5.691], [0.105, 3.34, 7.579], [3.088, 3.716, 7.17], [10.721, 7.664, 4.215], [5.659, 5.943, 2.692], [5.003, 1.312, 8.153], [4.411, 6.354, 8.995], [0.394, 10.587, 0.331], [8.389, 0.282, 8.84], [0.554, 8.742, 8.242], [6.05, 0.321, 10.646]], "Zn": [[9.207, 3.28, 10.795], [2.838, 6.602, 10.346], [8.903, 7.106, 3.79], [6.391, 7.564, 2.036], [10.339, 0.837, 1.5], [1.059, 3.986, 0.069], [10.807, 3.718, 5.702], [4.866, 10.906, 6.725], [0.725, 9.355, 3.776], [5.615, 7.422, 10.223], [4.789, 3.004, 3.541], [10.455, 0.611, 5.0], [8.802, 5.314, 6.335], [8.24, 10.445, 7.057], [4.456, 10.691, 9.525], [8.084, 7.647, 8.451], [7.034, 4.489, 8.371], [3.69, 1.767, 1.027], [5.478, 9.991, 1.158], [1.844, 2.131, 6.819], [4.732, 2.759, 6.718]]}}, "run_times": ["melt and quench on the learned potential PET-MAD-S 1.6, 2 runs (102 atoms): 9,605 to 13,929 s each on 4 vCPUs (AMD EPYC).", "r²SCAN response to a field in our DFT code, 4 runs (102 to 104 atoms): 31 to 33 s each on one H100."]}